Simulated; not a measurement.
{"formula": "Zn3As2", "space_group": "P4_2/nmc", "property": "relaxed structure and ground state", "method": {"name": "RPBE", "program": "dft", "in_general": "The crystal is relaxed with density functional theory in a plane-wave PAW code, using RPBE, a GGA functional, with spin. DFT starts from a learned potential's guess (PET-MAD or PET-OMat) where that lies near the starting structure, and from the starting structure too where the guess goes far. A few collinear magnetic orders are tried wherever a moment survives, and the relaxation keeps the starting symmetry unless such an order lowers it. All this is at 0 K, for perfectly ordered crystals, without zero-point energy, spin–orbit coupling, a Hubbard U or long-range dispersion forces."}, "structure": {"origin_choice": 2, "cell": {"a": 8.544, "c": 12.051}, "sites": [["Zn", "8g", 0.25, 0.0329, 0.1379], ["Zn", "8g", 0.25, 0.5028, 0.3987], ["Zn", "8g", 0.25, 0.5313, 0.8588], ["As", "4c", 0.75, 0.25, 0.0031], ["As", "4d", 0.25, 0.25, 0.4971], ["As", "8f", 0.003, 0.997, 0.25]], "relaxed_in": "RPBE", "starting_structure": "a calculated one from the Materials Project", "before_relaxation": {"space_group": "P4_2/nmc", "origin_choice": 2, "cell": {"a": 8.327, "c": 11.736}, "sites": [["Zn", "8g", 0.25, 0.0304, 0.1362], ["Zn", "8g", 0.25, 0.5032, 0.3962], ["Zn", "8g", 0.25, 0.528, 0.8601], ["As", "4c", 0.75, 0.25, 0.0033], ["As", "4d", 0.25, 0.25, 0.4963], ["As", "8f", 0.0023, 0.9977, 0.25]]}}, "values": {"volume_Å3_per_atom": 21.99, "density_g_per_cm3": 5.22, "formation_energy_eV_per_atom": -0.142, "band_gap_eV": 0.0, "magnetic_order": "none"}, "notes_on_the_results": {"notes": ["Relaxed Zn₃As₂: space group P4_2/nmc, 40 atoms in the primitive cell, 21.99 Å³ per atom, 5.22 g/cm³", "Neighbours: Zn1 has 4 As (1 at 2.51, 2 at 2.52 and 1 at 2.95 Å) and 3 Zn (1 at 3.16 and 2 at 3.24 Å) [ZnAs₄ tetrahedron, uneven bonds, angles 102 to 117°]. Zn2 has 4 As (2 at 2.46 and 2 at 2.77 Å, the nearest two 120° apart) and 5 Zn (1 at 3.16, 2 at 3.24 and 2 at 3.27 Å) [ZnAs₄ tetrahedron, uneven bonds, angles 99 to 120°]. Zn3 has 4 As (1 at 2.50, 2 at 2.54 and 1 at 2.92 Å) [ZnAs₄ tetrahedron, uneven bonds, angles 101 to 116°]. As1 has 6 Zn (2 at 2.46, 2 at 2.50 and 2 at 2.95 Å). As2 has 6 Zn (2 at 2.46, 2 at 2.51 and 2 at 2.92 Å). As3 has 6 Zn (2 at 2.52, 2 at 2.54 and 2 at 2.77 Å).", "Formation energy: −0.142 eV per atom, from hcp Zn (space group P6_3/mmc) and grey As (space group R-3m).", "Magnetism: no moments. No lower state came from starting with parallel spins.", "Band gap (RPBE): none, or under 0.05 eV, as the valence and conduction bands touch or nearly do. The density of states at the Fermi level, averaged over about 0.1 eV, is under 0.02 per eV per atom."]}, "run_times": {"this_calculation": ["The learned potential PET-MAD, first guess at the structure, which DFT may not use (40 atoms): 9 s on 4 vCPUs (AMD EPYC).", "RPBE single point, 2 runs (40 atoms): 28 s (36 k-points, light settings) and 88 s (18 k-points, spin-polarised) on 4 vCPUs (AMD EPYC).", "RPBE single point, 3 runs (40 atoms): from 18 s (96 k-points) to 36 s (36 k-points, spin-polarised, light settings) on 16 vCPUs (AMD EPYC), summing to 74 s.", "RPBE relaxation (40 atoms, 64 k-points, 5 steps): 92 s on 16 vCPUs (AMD EPYC).", "RPBE single point with band energies, 3 runs (40 atoms, 64 k-points): from 23 s (bands at 13 k-points) to 48 s (bands at 20 k-points) on 16 vCPUs (AMD EPYC), summing to 1.9 min.", "Together these used 84 vCPU-minutes."]}}